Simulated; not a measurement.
{"formula": "GaV2O4", "space_group": "I4_1/amd", "property": "Bader charges", "method": {"name": "r²SCAN+U (U = 1 eV on V), with Bader's analysis of the density", "program": "our DFT code", "known_error": "In our tests on over 100 crystals, our DFT code's and VASP's mean charges of an element differed by 0.01 e in the median, and by about 0.3 e at most, in perchlorates, where our DFT code's match a calculation with all the electrons."}, "notes": ["A Bader charge is not an oxidation state: in a salt it's usually smaller, and in an alloy it also counts how the atoms share the space.", "Our own script averages the atoms' charges, and gives any maximum of the density on a bond between two like atoms of a non-metal or metalloid to those atoms.", "Electrons between the atoms, as in an electride, count as an atom's unless the density has a maximum there.", "The remaining notes are on the crystal's structure and ground state.", "r²SCAN+U can choose the wrong magnetic order, or give one to a crystal that really has none."], "caution": "The crystal's structure or ground state is in some doubt; see the notes after the results.", "structure": {"origin_choice": 2, "cell": {"a": 5.874, "c": 8.524}, "sites": [["Ga", "4a", 0, 0.75, 0.125], ["V", "8d", 0, 0, 0.5], ["O", "16h", 0, 0.0049, 0.2541]], "relaxed_in": "r²SCAN+U (U = 1 eV on V)", "starting_structure": "a calculated one from the Open Quantum Materials Database"}, "values": {"mean_charges_e": {"Ga": 1.93, "V": 1.75, "O": -1.36}, "mean_basin_volumes_Å3": {"Ga": 8.8, "V": 8.4, "O": 12.0}}, "ground_state": {"method": "r²SCAN+U", "program": "our DFT code", "energy_above_hull_meV_per_atom": 0, "magnetic_order": "antiferromagnetic"}, "notes_on_the_results": {"notes": ["The remaining notes are on the crystal's structure and ground state.", "The crystal comes out as a metal with its U, which suits insulators: a U favours moments, and an order of charges or orbitals that would open a gap can be missed."]}, "run_times": {"this_property": ["Our DFT code, r²SCAN+U single point with Bader charges (14 atoms, 600 k-points, spin-polarised): 45 s on 16 vCPUs (AMD EPYC)."]}}